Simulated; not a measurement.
{"formula": "Ru3Sn2S2", "space_group": "R-3m", "property": "orbital make-up of the electronic states", "method": {"name": "r²SCAN, with Löwdin's projections of the states", "program": "our DFT code", "known_error": "In our tests on 61 crystals, our DFT code and VASP agreed within 0.05 eV on a centre and 1 point on a share nine times in ten, but another choice of orbitals often changes a share by 10 to 60% of itself, and typically moves a centre by 0.1 eV, or by 0.3 for an early metal's d and 0.7 for a metal's p."}, "notes": ["Our DFT code projects the states on free atoms' orbitals, made orthogonal by Löwdin's method, and our own script averages over energy, so counts and shares are approximate.", "A shell's centre is the mean energy of the middle 80% of its filled states, over all its element's atoms, and its marks are the means around their 10% and 90% points. Its count includes its share of the bonds, so a formally empty shell has one too.", "Energies are from the Fermi level, and states are counted down to −12 eV, or −17 for Sn 5s, Sn 5p and S 3p. A shell may have gaps between its marks, so its centre is a mean and needn't be a level. Weight in a distant band can pull a mark far out, and the centre too.", "Densities of states are of both spins, and are converged to about 5%, except beside narrow peaks and in dips. Those at the Fermi level are averaged over about 0.1 eV, so beside a steep edge they take in its tail.", "The rest of the states lies in shells that aren't named, such as most elements' outer s, or in no orbital, as between the atoms. Most metals' empty p shells aren't projected on, so their neighbours' counts and shares take in part of that weight.", "These states are calculated without spin–orbit coupling, which would split Sn 5p.", "The remaining notes are on the crystal's structure and ground state.", "The magnetic orders were compared without spin–orbit coupling, which is strong on Ru, and can change which is lowest.", "r²SCAN can give a metal moments that are too large, or that the real one lacks, and can choose the wrong order."], "caution": "The crystal's structure or ground state is in some doubt; see the notes after the results.", "structure": {"cell": {"a": 5.633, "c": 13.455}, "sites": [["Ru", "9d", 0.5, 0, 0.5], ["Sn", "3a", 0, 0, 0], ["Sn", "3b", 0, 0, 0.5], ["S", "6c", 0, 0, 0.2886]], "relaxed_in": "r²SCAN", "starting_structure": "a calculated one from the Alexandria database"}, "values": {"filled_shells": {"Ru 4d": {"electrons_per_atom": 7.3, "centre_eV": -2.43, "lower_mark_eV": -5.4, "upper_mark_eV": -0.5}, "Sn 5s": {"electrons_per_atom": 1.4, "centre_eV": -7.63, "lower_mark_eV": -8.8, "upper_mark_eV": -3.3}, "Sn 5p": {"electrons_per_atom": 2.3, "centre_eV": -3.5, "lower_mark_eV": -7.5, "upper_mark_eV": -1.0}, "S 3p": {"electrons_per_atom": 4.3, "centre_eV": -4.36, "lower_mark_eV": -7.0, "upper_mark_eV": -1.1}}, "states_at_the_fermi_level_per_eV_per_atom": 0.37, "mean_states_per_eV_per_atom_in_ranges_from_the_fermi_level": {"−1.5 to 0 eV": 0.96, "−0.3 to 0 eV": 0.69, "0 to 0.3 eV": 0.46, "0 to 1.5 eV": 0.37}, "shares_at_the_fermi_level_percent": {"Ru 4d": 72, "S 3p": 13, "Sn 5p": 10, "Sn 5s": 2, "the rest": 3}, "states_at_the_fermi_level_per_eV_per_atom_of_its_element": {"Ru 4d": 0.61, "Sn 5s": 0.022, "Sn 5p": 0.13, "S 3p": 0.17}}, "ground_state": {"method": "r²SCAN", "program": "our DFT code", "energy_above_hull_meV_per_atom": 78, "magnetic_order": "antiferromagnetic", "kind_of_order_is_decided_in_this_method": false}, "notes_on_the_results": {"notes": ["Within 1.5 eV of the Fermi level the density of states, per eV and atom and averaged over about 0.1 eV, is highest (1.56) at −0.55 eV. It stays above half of that from −1.03 to −0.18 eV. Within 1.5 eV of the Fermi level it is lowest (0.045) at +0.75 eV.", "The remaining notes are on the crystal's structure and ground state.", "The magnetic order is undecided, since the lowest states are too close to rank with confidence."]}, "run_times": {"this_property": ["Our DFT code, r²SCAN single point with density of states (14 atoms, 8×8×8 k-mesh, 14×14×14 k-mesh for the density of states, spin-polarised): 79 s on 16 vCPUs (AMD EPYC)."]}}